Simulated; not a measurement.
{"formula": "C12H16ClN", "space_group": "P2_1", "property": "relaxed structure and formation energy", "method": {"name": "r²SCAN+rVV10", "program": "dft", "known_error": "On molecular and organic crystals with hydrogen in our tests, none with a Hubbard U, it put 14 formation energies 0.1 eV per atom below their measured enthalpies, and made volumes 5% too small, on average. Its competing phases and elements may have used any of our builds. Put on one zero, their energies agreed within 0.13 meV per atom in nine of ten, but about one magnetic run in fifty ended in another state."}, "notes": ["The hull is built from a list of measured and predicted phases of these elements, in the same method. Most of those were relaxed by a learned potential and then loosely by DFT, which in a few left the potential's cell as it was.", "The formation energy leaves out zero-point energy, which matters with so much hydrogen, and in our tests those of compounds rich in N–H bonds lay 0.06 to 0.19 eV per atom below their measured enthalpies.", "The cohesive energy is relative to free atoms, and not to free molecules.", "An organic compound can lie far above the hull and still keep, since its bonds change only over high barriers.", "The groups are judged by their atoms' distances, and leave out bonds to metals.", "A label such as C1 counts that element's sites, in the structure's order.", "The formation energy is relative to graphite, H₂ molecules, N₂ molecules and Cl₂ molecules.", "Our list of phases has no other structure of this formula, so none was compared.", "In a crystal of molecules, the gap in r²SCAN+rVV10 was typically 35 to 45% narrower than by G₀W₀ in our tests."], "values": {"formation_energy_eV_per_atom": -0.073, "energy_above_hull_meV_per_atom": 197, "cohesive_energy_eV_per_atom": 4.61, "band_gap_eV": 4.7, "gap_is_direct": false, "least_direct_gap_eV": 4.78, "density_g_per_cm3": 1.18, "volume_Å3_per_atom": 9.86, "magnetic_order": "none", "covalent_groups_of_non_metals_per_formula_unit": {"C12H16N": 1}, "dimensions_of_bonding": 0, "is_polar": true, "nearest_neighbours_Å": {"H–N": 1.05, "C–H": 1.07, "C–C": 1.2, "H–Cl": 2.03}, "neighbours": {"C1": "2 H at 1.09 and 1.10 Å (108° apart) and 2 C at 1.51 and 1.53 Å (C–C–C 112°)", "C2": "1 H at 1.09 Å, 1 N at 1.50 Å and 2 C at 1.51 and 1.53 Å", "C3": "3 H at 1.09 Å and 1 C at 1.51 Å", "C4, C6, C8, C10 and C11": "1 H at 1.08 to 1.09 Å and 2 C at 1.39 to 1.40 Å (C–C–C 119 to 121°)", "C5": "3 C (1 at 1.39, 1 at 1.40 and 1 at 1.51 Å)", "C7": "2 H at 1.09 Å (110° apart), 1 C at 1.45 Å and 1 N at 1.49 Å (C–C–N 110°)", "C9": "2 C at 1.20 and 1.45 Å (179° apart)", "C12": "1 H at 1.07 Å and 1 C at 1.20 Å", "H1, H2, H4, H6, H7, H8, H9, H10, H11, H12, H13, H14, H15 and H16": "1 C at 1.07 to 1.10 Å", "H3 and H5": "1 N at 1.05 Å, facing 1 Cl at 2.03 to 2.06 Å (N–H···Cl 166 to 174°)", "N": "2 H at 1.05 Å (106° apart) and 2 C at 1.49 and 1.50 Å (C–N–C 117°)", "Cl": "2 H at 2.03 and 2.06 Å (89° apart)"}, "lowest_mixture_of_other_formulas": [{"formula": "CH4", "space_group": "I-43m", "share_of_atoms": 0.5, "formation_energy_eV_per_atom": -0.258, "structure_is_from": "the Materials Project"}, {"formula": "C", "share_of_atoms": 0.3}, {"formula": "NH4Cl", "space_group": "P-43m", "share_of_atoms": 0.2, "formation_energy_eV_per_atom": -0.706, "structure_is_from": "the Materials Project"}], "energy_above_that_mixture_meV_per_atom": 197}, "structure": {"cell": {"a": 7.37, "b": 7.159, "c": 11.769, "beta": 107.67}, "sites": [["C", "2a", 0.0208, 0, 0.3186], ["C", "2a", 0.0631, 0.5883, 0.8044], ["C", "2a", 0.1265, 0.7888, 0.8004], ["C", "2a", 0.1101, 0.5396, 0.5083], ["C", "2a", 0.1294, 0.4661, 0.621], ["C", "2a", 0.2467, 0.505, 0.4512], ["C", "2a", 0.2605, 0.1722, 0.1718], ["C", "2a", 0.2891, 0.3566, 0.6757], ["C", "2a", 0.366, 0.1594, 0.0864], ["C", "2a", 0.4054, 0.3962, 0.5064], ["C", "2a", 0.4257, 0.3218, 0.6189], ["C", "2a", 0.4517, 0.1499, 0.0144], ["H", "2a", 0.0106, 0.8775, 0.7488], ["H", "2a", -0.014, 0.6236, 0.4646], ["H", "2a", 0.005, 0.1138, 0.0379], ["H", "2a", 0.0874, 0.8669, 0.3079], ["H", "2a", 0.1072, 0.929, 0.12], ["H", "2a", 0.1319, 0.0901, 0.375], ["H", "2a", 0.184, 0.8471, 0.8898], ["H", "2a", 0.1842, 0.5046, 0.8563], ["H", "2a", 0.2391, 0.7921, 0.758], ["H", "2a", 0.2312, 0.3185, 0.1863], ["H", "2a", 0.2282, 0.5622, 0.363], ["H", "2a", 0.3068, 0.2962, 0.763], ["H", "2a", 0.3403, 0.1083, 0.2566], ["H", "2a", 0.4645, 0.6422, 0.0458], ["H", "2a", 0.5126, 0.3691, 0.4624], ["H", "2a", 0.4519, 0.7371, 0.3361], ["N", "2a", 0.0755, 0.0709, 0.1252], ["Cl", "2a", 0.1874, 0.6562, 0.1285]], "relaxed_in": "r²SCAN+rVV10", "before_relaxation": {"source": "a measured one from the Crystallography Open Database", "space_group": "P2_1", "cell": {"a": 7.554, "b": 7.347, "c": 11.815, "beta": 107.15}, "sites": [["C", "2a", 0.0231, 0, 0.3149], ["C", "2a", 0.0575, 0.592, 0.8057], ["C", "2a", 0.1154, 0.7866, 0.798], ["C", "2a", 0.1192, 0.5412, 0.5201], ["C", "2a", 0.1261, 0.4631, 0.6267], ["C", "2a", 0.2551, 0.5071, 0.4642], ["C", "2a", 0.2558, 0.1818, 0.1683], ["C", "2a", 0.2713, 0.3505, 0.6777], ["C", "2a", 0.363, 0.1694, 0.0838], ["C", "2a", 0.3992, 0.3947, 0.5168], ["C", "2a", 0.4076, 0.3177, 0.6224], ["C", "2a", 0.4475, 0.1547, 0.0143], ["H", "2a", 0.0099, 0.857, 0.7548], ["H", "2a", 0.0217, 0.6189, 0.4841], ["H", "2a", 0.0235, 0.1138, 0.049], ["H", "2a", 0.0815, 0.8863, 0.3044], ["H", "2a", 0.1095, 0.9589, 0.1202], ["H", "2a", 0.1171, 0.078, 0.3657], ["H", "2a", 0.1643, 0.8356, 0.8763], ["H", "2a", 0.1684, 0.5236, 0.8486], ["H", "2a", 0.2087, 0.7913, 0.7578], ["H", "2a", 0.2279, 0.3083, 0.1793], ["H", "2a", 0.2474, 0.561, 0.3917], ["H", "2a", 0.2794, 0.2953, 0.7499], ["H", "2a", 0.3278, 0.1334, 0.2443], ["H", "2a", 0.4861, 0.6427, 0.0403], ["H", "2a", 0.4905, 0.3697, 0.4806], ["H", "2a", 0.4937, 0.7417, 0.3412], ["N", "2a", 0.0803, 0.0771, 0.1236], ["Cl", "2a", 0.1809, 0.6671, 0.1265]]}}, "measured": ["Measured at an unlisted temperature: a = 7.554 Å, b = 7.347 Å, c = 11.815 Å and β = 107.15° (Simon et al., Acta Crystallographica C, 1998; COD 2007384). The relaxed volume is 5.6% smaller. In the measured cell, the relaxed fractional coordinates put every atom but H within 0.17 Å of its measured place, and every H within 0.33 Å. A measured place of H is often rough, above all where it was found with X-rays, which hardly see H and put it too near the atom that it is bonded to."], "notes_on_the_results": {"notes": ["DFT reaches this structure both by itself and after a learned potential has taken the relaxation's first steps. No distortion of lower symmetry was looked for, except any that an order of spins or orbitals brings, so the crystal may be unstable against one.", "Its volume ends 6% smaller than in the measured structure from which it began. The calculation leaves out thermal and zero-point expansion.", "The strongest bonds, judged by their lengths, form separate C₁₂H₁₆N groups and single Cl atoms, and the shortest contact between those is H–Cl at 2.03 Å. Between atoms other than H it is N–Cl at 3.08 Å.", "No moments survive from a start with parallel spins.", "The band gap is indirect, from Γ to the zone-boundary point k = (0.5, 0.5, 0). The least direct gap lies at Γ. Here k is in the reciprocal axes of the conventional cell."]}, "run_times": {"relaxation_and_ground_state": ["The learned potential PET-MAD, first guess at the structure, which DFT may not use (60 atoms): 46 s on 4 vCPUs (AMD EPYC).", "r²SCAN+rVV10 single point, 2 runs (60 atoms, 18 k-points, spin-polarised): 15 to 38 s each on 16 vCPUs (Intel Xeon).", "r²SCAN+rVV10 relaxation, 4 runs (60 atoms): from 27 s to 68 s (both of those: 18 k-points, 14 steps) on 16 vCPUs, summing to 2.6 min.", "r²SCAN+rVV10 single point with band energies, 2 runs (60 atoms, 18 k-points): 29 s (bands at 27 k-points) and 36 s (bands at 69 k-points) on 16 vCPUs (Intel Xeon).", "Together these used 77 vCPU-minutes."]}}